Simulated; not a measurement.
{"material": "amorphous Fe₆₉Ni₁₆B₁₅", "nominal_atomic_percent": {"B": 15.0, "Fe": 69.0, "Ni": 16.0}, "how_its_cells_were_made": "The learned potential PET-OMat-S 1.0 cooled 4 melts of about 100 atoms (starting temperature 2500 to 2700 K) at 69 to 74 K/ps, with its pressure corrected to DFT's, to 45% of their starting temperature, and then to 300 K in a few ps. VASP, in r²SCAN at one k-point, with collinear spin from a ferromagnetic start, then relaxed each glass's atoms and volume at 0 K. So fast a quench leaves more disorder than a real glass has, and the composition may really crystallise or unmix.", "cell": "Number 3 of 4. One cell's values scatter about the glass's.", "atoms_in_the_cell": {"B": 14, "Fe": 67, "Ni": 16}, "structure": {"method": "A learned potential's quench, relaxed in r²SCAN by VASP.", "cubic_cell_side_angstrom": 10.159, "positions_angstrom": {"B": [[1.68, 8.94, 3.25], [0.19, 8.8, 8.57], [3.18, 6.86, 5.78], [4.2, 8.53, 8.16], [8.27, 9.81, 5.99], [0.41, 5.18, 7.62], [5.51, 7.36, 7.99], [6.71, 2.59, 3.07], [8.76, 3.46, 0.67], [9.79, 2.15, 7.76], [2.95, 2.16, 8.02], [2.85, 1.74, 4.02], [5.26, 5.63, 8.17], [8.0, 4.28, 6.06]], "Fe": [[1.27, 3.4, 8.3], [3.54, 0.13, 2.99], [2.58, 8.76, 6.67], [8.71, 6.54, 1.04], [4.7, 0.2, 0.35], [0.22, 2.22, 10.13], [1.55, 10.09, 4.92], [5.23, 6.8, 4.08], [9.36, 8.99, 4.26], [6.29, 0.27, 6.32], [8.73, 3.3, 4.27], [7.88, 2.22, 6.68], [3.56, 3.49, 4.92], [6.27, 1.38, 8.54], [2.47, 5.91, 9.77], [0.09, 3.61, 2.07], [1.14, 7.33, 4.72], [9.36, 6.09, 5.93], [8.63, 8.6, 9.83], [3.58, 4.24, 7.95], [3.55, 6.68, 7.77], [8.83, 0.29, 8.09], [0.89, 2.41, 4.07], [2.62, 7.44, 2.16], [8.48, 1.85, 2.04], [7.17, 5.5, 4.49], [10.03, 8.72, 6.52], [2.31, 9.51, 1.17], [0.13, 8.11, 2.15], [3.05, 5.78, 4.01], [0.05, 4.89, 9.89], [7.44, 7.95, 5.26], [2.37, 8.87, 9.09], [7.71, 8.37, 7.49], [4.4, 2.54, 9.46], [0.73, 7.45, 10.15], [0.03, 3.53, 6.19], [5.69, 9.39, 4.17], [6.63, 8.56, 0.86], [0.84, 4.79, 4.23], [6.37, 3.34, 5.15], [6.82, 6.8, 9.39], [4.74, 5.3, 5.97], [4.77, 8.37, 2.16], [9.18, 6.24, 3.44], [6.17, 6.14, 1.64], [5.23, 4.31, 3.2], [3.83, 0.38, 5.55], [7.74, 4.37, 2.31], [2.57, 3.79, 2.74], [3.99, 0.38, 7.96], [4.33, 2.3, 1.77], [1.13, 5.72, 1.91], [9.77, 1.09, 5.75], [0.37, 0.44, 2.84], [1.16, 0.6, 7.85], [6.22, 0.58, 2.23], [9.14, 6.68, 8.48], [5.05, 1.73, 4.07], [6.47, 2.77, 0.71], [7.72, 0.92, 4.23], [6.98, 6.01, 6.91], [2.11, 2.11, 6.2], [6.35, 3.84, 7.94], [4.43, 7.49, 10.07], [5.05, 8.24, 6.2], [1.2, 7.04, 7.67]], "Ni": [[3.82, 5.54, 1.65], [1.91, 1.77, 1.84], [5.06, 4.81, 9.97], [8.5, 9.63, 2.01], [8.79, 4.37, 7.87], [1.99, 5.18, 6.33], [5.97, 9.2, 8.76], [4.74, 2.43, 6.79], [2.46, 1.22, 9.79], [7.33, 7.79, 2.97], [3.35, 8.35, 4.36], [7.58, 4.74, 9.95], [7.57, 0.53, 0.11], [2.43, 3.67, 0.36], [0.26, 10.04, 0.14], [8.25, 2.51, 9.15]]}}, "density": {"method": "The volume that VASP's r²SCAN gave after the learned potential's quench.", "known_error": "Against 31 measured amorphous metals it was 3% high on average, and its root-mean-square error in a change was 9%.", "g_per_cm3": 7.65}}